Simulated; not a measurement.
{"formula": "Mg2(O2)F5", "space_group": "Cmmm", "property": "effective masses", "method": {"name": "r²SCAN without spin–orbit coupling or phonons, as the bare bands' conductivity masses, averaged over each edge's carriers at 300 K", "program": "The DFT code and BoltzTraP2 26.3.1"}, "notes": ["A carrier's mass is the harmonic mean over directions.", "The distance to the next band is the least at one k-point, among the states within 0.1 eV of the edge.", "A density-of-states mass is that of one band with both spins which would hold as many carriers.", "The moments are held in their order, which a real crystal may have lost at 300 K. Another order, even of nearly the same energy, can halve or double a heavy mass.", "Values are capped at 50 mₑ. A heavier mass is only rough, and the interpolation's noise can make it far too light.", "Coordinates of k are in the reciprocal axes of the conventional cell.", "The remaining notes are on the crystal's structure and ground state.", "r²SCAN can choose the wrong magnetic order, or give one to a crystal that really has none."], "caution": "Some of these results are doubtful; see the notes after them.", "structure": {"cell": {"a": 3.917, "b": 12.561, "c": 4.015}, "sites": [["Mg", "4i", 0, 0.1541, 0], ["O", "4j", 0, 0.4545, 0.5], ["F", "2a", 0, 0, 0], ["F", "4i", 0, 0.3164, 0], ["F", "4j", 0, 0.145, 0.5]], "relaxed_in": "r²SCAN", "starting_structure": "a calculated one from the Alexandria database"}, "values": {"electron_mass_mₑ": 7.4, "electron_masses_by_direction_mₑ": {"along a": 2.9, "along b": 18, "along c": "over 50"}, "electron_density_of_states_mass_mₑ": 11, "effective_density_of_conduction_states_at_300_K_per_cm3": 9.6e+20, "conduction_bottom_at": "near k = (0.4, 1, 0)", "distance_to_the_next_conduction_band_of_its_spin_eV": "over 5", "distance_to_the_conduction_bottom_of_the_other_spin_eV": 0.71, "hole_mass_mₑ": 12, "hole_masses_by_direction_mₑ": {"along c": 4.3, "along b": "over 50", "along a": "over 50"}, "hole_density_of_states_mass_mₑ": 14, "effective_density_of_valence_states_at_300_K_per_cm3": 1.3e+21, "valence_top_at": "zone-boundary point k = (0, 0, 0.5)", "distance_to_the_next_valence_band_of_its_spin_eV": 0.11, "distance_to_the_valence_top_of_the_other_spin_eV": 0.05}, "ground_state": {"method": "r²SCAN", "program": "dft", "energy_above_hull_meV_per_atom": 50, "magnetic_order": "ferromagnetic", "kind_of_order_is_decided_in_this_method": false}, "notes_on_the_results": {"notes": ["Electrons, whose edge lies at a point near k = (0.4, 1, 0): 2.91 mₑ along a, 18.3 along b and 140 along c, with a harmonic mean of 7.40. Their density-of-states mass, that of one band with both spins which would hold as many carriers as all their valleys do, is 11.4 mₑ. At the edge's own wavevector, the next band of its spin lies 10.31 eV higher. Among the states within 0.1 eV of the edge, that vertical distance falls to about 9.14 eV. The other spin's edge lies about 0.71 eV higher.", "Holes, whose edge lies at the zone-boundary point k = (0, 0, 0.5): 4.33 mₑ along c, 83 along b and 110 along a, with a harmonic mean of 11.9. Their density-of-states mass, that of one band with both spins which would hold as many carriers as all their valleys do, is 13.9 mₑ. At the edge's own wavevector, the next band of its spin lies 0.24 eV lower. Among the states within 0.1 eV of the edge, that vertical distance falls to about 0.11 eV. The other spin's edge lies about 0.05 eV lower.", "HSE06 puts the conduction bottom near k = (0.52, 0, 0.5), so the electrons' masses may differ from these.", "HSE06 puts the valence top at zone-boundary point k = (0, 1, 0.5), so the holes' masses may differ from these.", "The gap of these bands, 0.98 eV, is well under HSE06's, 2.22, so their edges may be other states than the real ones, or have other shapes.", "The remaining notes are on the crystal's structure and ground state.", "The crystal's relaxation began in space group C2/m with 9 atoms in the primitive cell, and ended within 0.03 Å of the higher symmetry of space group Cmmm.", "The magnetic order is undecided, since the lowest states are too close to rank with confidence.", "Where a spin is spread over several atoms, as here, the gap in r²SCAN was typically about half of HSE06's in our tests."], "on_the_method": {"known_error": "We have no test on magnets or on bands as narrow as its electrons' and holes', whose masses depend strongly on the functional, and whose real carriers often hop as small polarons."}}, "run_times": {"this_property": ["r²SCAN single point with band energies, 2 runs (9 atoms, 400 k-points, spin-polarised): 10 s (bands at 148 k-points) and 13 s (bands at 300 k-points) on 16 vCPUs (AMD EPYC).", "BoltzTraP2, band interpolation and Boltzmann transport (9 atoms, 8 bands, 408 irreducible k-points): 11 s on 4 vCPUs (AMD EPYC).", "r²SCAN single point with band energies, 3 runs (9 atoms, 400 k-points, spin-polarised): from 7 s (bands at 1 k-point) to 14 s (bands at 320 k-points) on 16 vCPUs (AMD EPYC), summing to 31 s.", "Together these used 15 vCPU-minutes."]}}